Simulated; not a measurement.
{"material": "amorphous SiO₂/largely crystalline HfO₂ with an oxide layer of 75% Dy and 25% Zr", "family": "dipole layers between amorphous silica and largely crystalline hafnia", "design": {"dopant": "Dy", "codopant": "Zr", "share": 25}, "added_cations_1e14_per_cm2": {"Dy": 5.44, "Zr": 1.81}, "method": "Learned potentials made this structure. NEP89 quenched the two films, and PET-MAD relaxed them, and then, with every mass set to 25 u, melted the middle of the stack at 5000 K, held it at 3200 K for 4.5 ps, cooled it to 1400 K in 9 ps and then to 100 K, and relaxed it. r²SCAN in our DFT code at 500 eV (PAW, Γ point, dipole correction) then relaxed it for up to 12 steps, towards 0.12 eV/Å. Atoms tagged 0 stayed where the potentials put them, and those tagged 2 moved as one body. The undoped stacks' and crystalline oxides' values were calculated beforehand in our DFT code, with the same PAW files. A threshold shift is the vacuum step of a blank, which is the same stack with a layer of HfO₂, less this stack's. The learned potential is poor for open 4f shells, so it melted Y in place of Dy, and only the DFT relaxation tells the two apart. There Dy is trivalent, with its 4f electrons held in the core, so their levels are left out of the gap.", "check_against_measurements": "This method missed its check: for six elements, differences between mean shifts were 0.32 V off, where 0.25 was allowed and predicting no change gives 0.44. That supports a large change's direction, and not its size. The other quantities are unchecked. Measured with Dy alone, in other stacks: about −0.25 V from a 1 nm cap, of which an unknown share reached the interface (Van Elshocht et al., Journal of Vacuum Science and Technology B 27, 209, 2009). No measured shift was compared for Zr.", "limits": "There is no silicon channel, gate metal or fixed charge, and the layer was put at the interface by hand. The potentials have no explicit long-range electrostatics. PET-MAD's energies favour large dipoles more than r²SCAN's do, so it probably exaggerates differences between layers. The slab's free faces can set its gap. The melt's height is fixed by an assumed volume for each oxide, which the added thickness mostly repeats.", "note": "This is one small glass. Its step scatters from glass to glass by 0.6 to 1.2 V, depending on the layer, so only the mean of many is a prediction. A state's shares are as our DFT code divides it among the atoms, and another division would give other shares.", "caution": "Some of these results are doubtful; see the notes after them.", "zero_of_the_shifts": "The blank only adds HfO₂ to HfO₂, which should shift nothing, yet its vacuum step lies 0.26 ± 0.05 V from that of the stack with no layer, for an unknown cause. So the zero of these shifts is unsure by about that much, and those from the blank were mostly more negative than the measured ones.", "threshold_shift_of_all_cells_V": {"mean": -0.361, "standard_error": 0.074, "cells": 127, "mean_from_the_stack_with_no_layer": -0.1}, "r2SCAN": {"vacuum_step_hafnia_less_silica_eV": -1.26, "slab_gap_eV": 4.372, "highest_filled_state_shares": {"O": 0.95, "Si": 0.01, "Hf": 0.02, "Dy": 0.02, "Zr": 0.0}, "lowest_empty_state_shares": {"O": 0.36, "Si": 0.01, "Hf": 0.1, "Dy": 0.02, "Zr": 0.51}, "threshold_shift_V": -0.664, "largest_force_left_eV_per_angstrom": 0.105, "dopants": {"Dy": {"effective_coordination_number": 5.53, "oxygen_bond_angstrom": 2.271, "share_of_its_oxygens_on_Si": 0.42, "share_of_its_oxygens_on_Hf": 0.5}, "Zr": {"effective_coordination_number": 5.48, "oxygen_bond_angstrom": 2.129, "share_of_its_oxygens_on_Si": 0.3, "share_of_its_oxygens_on_Hf": 0.5}}, "Si_O_Si_bridges": 43, "oxygens_on_one_Si": 10, "O_O_bonds": 0}, "structure_from_the_learned_potentials": {"cell_angstrom": [10.5, 10.5, 29.0], "elements": "O O O O O Si O Si O O O O Si O Si O Si O Si O O O O Si O Si Si Si O Si O O O Si O Si Si O Si Si O O Si O O Si O Si O O O O O O O Si Si O O O O Si O O O O O O Si O O Si O O O O Hf O Hf Hf Hf Hf O O O O O O O Hf O O O O O O Hf O Hf Hf O O O O O O Hf O O O O Hf O Hf O O O Hf O Hf O O O O Hf O O O O O Hf Hf Hf O O Hf Hf O O Hf O Hf Hf Hf O O Dy O O O O O O Dy O Dy O O O Dy Zr O Dy Dy Zr", "tags": "111010001010100110011111111010010001111111010010001100111010000001000010112111222221212221211121221211112122112121212222221122122212111112112112111111111111111111111", "positions_angstrom": [[3.966, 2.001, 10.041], [2.532, 7.929, 10.072], [5.699, 5.971, 11.572], [7.817, 4.798, 7.995], [0.578, 4.369, 12.114], [1.522, 1.25, 6.244], [5.402, 3.393, 7.738], [4.64, 0.647, 6.375], [4.95, 8.362, 15.118], [2.52, 8.545, 5.424], [4.185, 4.882, 9.7], [1.077, 5.396, 6.725], [4.376, 0.559, 9.428], [9.558, 6.74, 7.956], [8.636, 4.002, 6.838], [9.488, 1.057, 9.468], [2.705, 7.74, 11.675], [3.071, 0.876, 6.13], [10.462, 2.067, 8.597], [3.909, 8.536, 12.448], [1.335, 8.072, 12.496], [7.585, 6.638, 9.844], [3.858, 3.917, 11.974], [8.692, 6.081, 14.041], [8.986, 2.846, 11.453], [0.992, 7.509, 14.04], [4.671, 9.188, 13.745], [1.106, 8.886, 6.141], [8.101, 6.282, 12.53], [4.436, 5.568, 5.743], [0.708, 10.421, 5.681], [0.581, 2.975, 9.807], [4.964, 9.688, 5.741], [10.241, 6.297, 6.536], [1.336, 2.779, 5.638], [6.486, 9.963, 11.562], [4.292, 5.273, 11.235], [7.764, 0.424, 11.367], [3.962, 2.3, 11.654], [9.145, 1.213, 11.065], [3.087, 6.183, 11.811], [9.566, 5.06, 9.992], [2.011, 4.146, 6.271], [10.177, 0.845, 12.253], [1.316, 8.785, 7.768], [4.153, 4.334, 8.222], [5.388, 1.875, 12.2], [5.995, 3.208, 6.214], [0.04, 7.7, 5.758], [4.352, 5.691, 7.364], [9.149, 4.551, 14.404], [1.243, 8.858, 14.956], [7.597, 3.036, 6.108], [9.241, 5.176, 5.869], [2.993, 10.243, 9.262], [10.24, 3.889, 10.878], [7.088, 6.812, 11.373], [9.753, 3.099, 7.58], [6.89, 8.399, 11.479], [5.626, 4.54, 5.349], [3.855, 8.33, 7.663], [4.02, 8.399, 6.033], [4.667, 7.1, 5.297], [5.421, 1.825, 5.609], [1.115, 1.322, 7.789], [5.381, 10.243, 10.413], [2.792, 3.655, 7.624], [5.012, 0.698, 7.959], [2.661, 8.774, 8.685], [3.067, 4.83, 5.229], [2.659, 1.755, 12.423], [8.626, 5.834, 8.924], [5.595, 0.196, 20.141], [5.72, 3.043, 19.918], [2.147, 1.965, 23.77], [2.048, 3.959, 16.19], [3.896, 9.331, 19.553], [8.187, 8.216, 17.202], [7.396, 8.362, 23.343], [2.145, 5.776, 22.248], [0.396, 8.364, 23.346], [0.396, 3.112, 23.345], [7.396, 6.889, 21.955], [9.231, 0.395, 20.115], [0.395, 9.614, 21.761], [4.147, 0.097, 18.025], [0.397, 1.641, 21.955], [5.647, 7.218, 23.769], [0.397, 4.364, 21.762], [2.114, 6.758, 18.463], [9.144, 9.656, 23.716], [0.685, 2.563, 14.359], [2.135, 5.242, 20.07], [3.748, 10.438, 14.268], [9.145, 1.965, 23.769], [0.479, 8.153, 17.889], [3.897, 8.362, 23.346], [7.395, 1.64, 21.955], [5.508, 1.62, 18.434], [5.645, 5.776, 22.247], [7.744, 5.62, 17.917], [3.752, 2.882, 18.38], [5.68, 5.577, 20.097], [9.099, 8.361, 19.808], [2.146, 7.216, 23.771], [0.339, 5.619, 18.174], [5.645, 0.527, 22.245], [9.146, 7.216, 23.77], [9.864, 7.248, 14.244], [5.864, 8.337, 18.998], [3.894, 4.362, 21.764], [0.431, 9.617, 19.579], [7.395, 9.613, 21.759], [4.053, 3.824, 16.517], [3.894, 9.612, 21.762], [10.292, 0.219, 17.831], [2.143, 9.657, 23.719], [2.145, 0.527, 22.246], [0.396, 6.89, 21.956], [9.146, 0.528, 22.244], [5.646, 1.966, 23.77], [5.645, 4.408, 23.721], [9.494, 0.511, 14.765], [9.118, 5.622, 20.117], [7.396, 3.112, 23.346], [3.896, 1.64, 21.956], [8.982, 3.134, 19.88], [3.896, 6.889, 21.959], [7.394, 4.363, 21.762], [2.143, 4.407, 23.722], [7.316, 4.354, 19.602], [9.146, 5.777, 22.246], [7.343, 9.505, 19.606], [2.132, 8.066, 19.945], [7.341, 0.475, 18.21], [0.905, 2.434, 16.526], [4.083, 4.368, 19.68], [9.145, 4.406, 23.719], [2.148, 0.108, 20.038], [8.988, 1.736, 18.428], [5.646, 9.658, 23.718], [0.231, 4.254, 19.682], [9.255, 6.946, 18.43], [3.896, 3.112, 23.346], [7.276, 3.044, 17.933], [7.349, 2.7, 14.641], [2.106, 4.212, 13.672], [5.746, 4.928, 16.337], [0.599, 2.679, 18.546], [7.601, 6.26, 15.232], [9.376, 2.751, 16.494], [5.987, 9.986, 13.152], [1.861, 6.256, 14.42], [5.368, 1.736, 14.311], [3.451, 8.113, 17.775], [3.187, 9.655, 16.294], [4.013, 3.406, 14.555], [3.702, 5.481, 17.994], [5.202, 2.077, 16.486], [6.151, 7.133, 16.876], [7.638, 4.171, 16.083], [1.801, 0.78, 15.956], [9.831, 9.394, 16.168], [1.434, 0.51, 13.68], [9.248, 2.285, 13.919]]}, "structure_after_r2SCAN": {"cell_angstrom": [10.5, 10.5, 29.0], "elements": "O O O O O Si O Si O O O O Si O Si O Si O Si O O O O Si O Si Si Si O Si O O O Si O Si Si O Si Si O O Si O O Si O Si O O O O O O O Si Si O O O O Si O O O O O O Si O O Si O O O O Hf O Hf Hf Hf Hf O O O O O O O Hf O O O O O O Hf O Hf Hf O O O O O O Hf O O O O Hf O Hf O O O Hf O Hf O O O O Hf O O O O O Hf Hf Hf O O Hf Hf O O Hf O Hf Hf Hf O O Dy O O O O O O Dy O Dy O O O Dy Zr O Dy Dy Zr", "tags": "111010001010100110011111111010010001111111010010001100111010000001000010112111222221212221211121221211112122112121212222221122122212111112112112111111111111111111111", "positions_angstrom": [[3.927, 2.031, 9.971], [2.513, 7.893, 10.036], [5.665, 6.003, 11.55], [7.817, 4.798, 7.995], [0.543, 4.421, 12.073], [1.522, 1.25, 6.244], [5.402, 3.393, 7.738], [4.64, 0.647, 6.375], [4.881, 8.346, 15.024], [2.52, 8.545, 5.424], [4.177, 4.903, 9.688], [1.077, 5.396, 6.725], [4.345, 0.573, 9.408], [9.558, 6.74, 7.956], [8.636, 4.002, 6.838], [9.453, 1.058, 9.417], [2.657, 7.713, 11.636], [3.071, 0.876, 6.13], [10.462, 2.067, 8.597], [3.876, 8.522, 12.36], [1.279, 8.053, 12.431], [7.561, 6.649, 9.802], [3.832, 3.921, 11.938], [8.629, 6.078, 13.967], [8.98, 2.829, 11.429], [0.933, 7.508, 13.976], [4.621, 9.174, 13.656], [1.106, 8.886, 6.141], [8.087, 6.293, 12.446], [4.436, 5.568, 5.743], [0.708, 10.421, 5.681], [0.576, 2.962, 9.812], [4.964, 9.688, 5.741], [10.241, 6.297, 6.536], [1.336, 2.779, 5.638], [6.455, 9.975, 11.519], [4.265, 5.283, 11.223], [7.727, 0.44, 11.33], [3.931, 2.317, 11.586], [9.121, 1.197, 11.014], [3.043, 6.163, 11.806], [9.545, 5.051, 9.984], [2.011, 4.146, 6.271], [10.16, 0.788, 12.163], [1.316, 8.785, 7.768], [4.153, 4.334, 8.222], [5.364, 1.878, 12.101], [5.995, 3.208, 6.214], [0.04, 7.7, 5.758], [4.352, 5.691, 7.364], [9.081, 4.555, 14.333], [1.16, 8.871, 14.868], [7.597, 3.036, 6.108], [9.241, 5.176, 5.869], [2.971, 10.241, 9.268], [10.218, 3.882, 10.861], [7.054, 6.83, 11.321], [9.753, 3.099, 7.58], [6.867, 8.416, 11.431], [5.626, 4.54, 5.349], [3.855, 8.33, 7.663], [4.02, 8.399, 6.033], [4.667, 7.1, 5.297], [5.421, 1.825, 5.609], [1.115, 1.322, 7.789], [5.343, 10.247, 10.385], [2.792, 3.655, 7.624], [5.012, 0.698, 7.959], [2.661, 8.774, 8.685], [3.067, 4.83, 5.229], [2.635, 1.745, 12.335], [8.626, 5.834, 8.924], [5.467, 0.148, 19.977], [5.599, 3.009, 19.756], [2.01, 1.916, 23.599], [1.961, 3.944, 16.036], [3.762, 9.275, 19.394], [8.045, 8.188, 17.066], [7.259, 8.314, 23.172], [2.008, 5.728, 22.077], [0.259, 8.315, 23.175], [0.259, 3.063, 23.174], [7.26, 6.841, 21.784], [9.093, 0.358, 19.937], [0.258, 9.565, 21.59], [4.005, 0.065, 17.891], [0.26, 1.592, 21.785], [5.51, 7.169, 23.598], [0.26, 4.315, 21.592], [1.982, 6.72, 18.291], [9.007, 9.608, 23.546], [0.609, 2.548, 14.23], [2.001, 5.208, 19.895], [3.68, 10.414, 14.152], [9.008, 1.916, 23.598], [0.343, 8.118, 17.741], [3.76, 8.314, 23.176], [7.258, 1.591, 21.784], [5.375, 1.574, 18.303], [5.508, 5.727, 22.076], [7.624, 5.586, 17.764], [3.622, 2.844, 18.242], [5.553, 5.54, 19.923], [8.961, 8.319, 19.657], [2.009, 7.167, 23.601], [0.203, 5.574, 17.998], [5.508, 0.478, 22.074], [9.009, 7.167, 23.6], [9.805, 7.239, 14.196], [5.737, 8.298, 18.835], [3.757, 4.313, 21.593], [0.292, 9.582, 19.406], [7.258, 9.564, 21.588], [3.962, 3.786, 16.389], [3.757, 9.564, 21.591], [10.163, 0.173, 17.658], [2.006, 9.609, 23.549], [2.008, 0.478, 22.075], [0.259, 6.842, 21.785], [9.009, 0.479, 22.073], [5.509, 1.918, 23.599], [5.508, 4.359, 23.551], [9.379, 0.484, 14.659], [8.989, 5.586, 19.948], [7.259, 3.063, 23.175], [3.759, 1.591, 21.786], [8.857, 3.096, 19.71], [3.758, 6.84, 21.788], [7.257, 4.314, 21.591], [2.006, 4.358, 23.551], [7.191, 4.312, 19.438], [9.009, 5.728, 22.076], [7.214, 9.465, 19.437], [2.015, 8.005, 19.784], [7.208, 0.444, 18.044], [0.814, 2.422, 16.386], [3.954, 4.342, 19.521], [9.008, 4.357, 23.548], [2.002, 0.061, 19.86], [8.861, 1.701, 18.256], [5.509, 9.609, 23.548], [0.099, 4.223, 19.515], [9.127, 6.913, 18.275], [3.759, 3.063, 23.176], [7.174, 3.016, 17.768], [7.242, 2.708, 14.516], [2.049, 4.217, 13.618], [5.639, 4.901, 16.192], [0.467, 2.65, 18.389], [7.491, 6.259, 15.103], [9.273, 2.714, 16.31], [5.951, 9.982, 13.106], [1.816, 6.273, 14.383], [5.299, 1.702, 14.217], [3.329, 8.072, 17.62], [3.084, 9.637, 16.16], [3.954, 3.368, 14.44], [3.583, 5.448, 17.832], [5.089, 2.028, 16.367], [6.016, 7.1, 16.742], [7.54, 4.171, 15.956], [1.741, 0.799, 15.826], [9.694, 9.332, 16.018], [1.381, 0.516, 13.572], [9.15, 2.265, 13.872]]}, "notes_on_the_results": {"known_limit": "Where our DFT code holds a lanthanide's 4f shell in the core, it uses pslibrary's PAW files with an added f projector. That projector was set by agreement with VASP, so a repeat in VASP isn't wholly independent. "}, "run_times": ["melt and quench of 2 cells with the learned potential PET-MAD, 64 runs (165 atoms): 3,005 to 5,240 s each on 4 vCPUs (AMD EPYC).", "r²SCAN relaxation in our DFT code, 128 runs (165 atoms): 149 to 958 s each on 16 vCPUs (AMD EPYC, Intel Xeon).", "HSE06 single point in our DFT code, 4 runs (165 atoms): 611 to 1,019 s each on 16 vCPUs (AMD EPYC, Intel Xeon)."]}